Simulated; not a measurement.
{"formula": "AgSbO3", "space_group": "Fd-3m", "property": "relaxed structure and ground state", "method": {"name": "B3LYP", "program": "dft", "in_general": "The crystal is relaxed with density functional theory in a plane-wave PAW code, using B3LYP, a hybrid functional that was fitted to molecules, with a fifth of exact exchange, with spin. DFT starts from a learned potential's guess (PET-MAD or PET-OMat) where that lies near the starting structure, and from the starting structure too where the guess goes far. A few collinear magnetic orders are tried wherever a moment survives, and the relaxation keeps the starting symmetry unless such an order lowers it. All this is at 0 K, for perfectly ordered crystals, without zero-point energy, spin–orbit coupling, a Hubbard U or long-range dispersion forces. Here r²SCAN relaxes each crystal first and searches its magnetic orders. B3LYP then relaxes it again on a coarser k-mesh, and its energy is corrected to the usual mesh by the change that r²SCAN shows between the two. In HSE06, where we tested it, that leaves an error of about 2 meV per atom in an insulator, and up to 20 in a metal. Where both functionals give a crystal no moments and a gap of over 0.15 eV, and r²SCAN shows that the coarser mesh displaces its structure, that is corrected in the same way."}, "structure": {"origin_choice": 2, "cell": {"a": 10.391}, "sites": [["Ag", "16c", 0, 0, 0], ["Sb", "16d", 0.5, 0.5, 0.5], ["O", "48f", 0.427, 0.125, 0.125]], "relaxed_in": "B3LYP", "starting_structure": "a measured one from the Crystallography Open Database", "before_relaxation": {"space_group": "Fd-3m", "origin_choice": 2, "cell": {"a": 10.244}, "sites": [["Ag", "16c", 0, 0, 0], ["Sb", "16d", 0.5, 0.5, 0.5], ["O", "48f", 0.426, 0.125, 0.125]]}}, "values": {"volume_Å3_per_atom": 14.03, "density_g_per_cm3": 6.57, "band_gap_eV": 2.18, "least_direct_gap_eV": 2.2, "magnetic_order": "none"}, "measured": ["Measured at 298 K: a = 10.244 Å (Laurita et al., Inorganic Chemistry, 2013; COD 4336321). The relaxed volume is 4.4% larger. In the measured cell, the relaxed fractional coordinates put every atom within 0.01 Å of its measured place."], "notes_on_the_results": {"notes": ["Relaxed AgSbO₃: space group Fd-3m, 20 atoms in the primitive cell, 14.03 Å³ per atom, 6.57 g/cm³", "Neighbours: Ag has 6 O at 2.60 Å. Sb has 6 O at 1.99 Å [SbO₆ octahedron, angles 86 to 94°]. O has 2 Sb at 1.99 Å (135° apart) and 2 Ag at 2.60 Å. The shortest Ag–Ag distance is 3.67 Å, Ag–Sb 3.67 Å and Sb–Sb 3.67 Å.", "Elemental Sb couldn't be calculated in B3LYP, so there is no formation energy.", "Magnetism: no moments. No lower state with moments came from a search in r²SCAN, or from a start with high spins in B3LYP.", "r²SCAN had relaxed the crystal to 13.60 Å³ per atom.", "Band gap (B3LYP): 2.18 eV, indirect, from L to Γ. The least direct gap is 2.20 eV, at Γ. On this structure r²SCAN's gap is 0.79 eV, and direct."]}, "run_times": {"this_calculation": ["r²SCAN single point, 6 runs (20 atoms): from 5 s (3×3×3 k-mesh) to 12 s (6×6×6 k-mesh) on 4 vCPUs, summing to 52 s.", "r²SCAN relaxation, 2 runs (20 atoms): 9 s (4×4×4 k-mesh, 6 steps) and 9 s (5×5×5 k-mesh, 2 steps) on 4 vCPUs.", "B3LYP single point, 3 runs (20 atoms): from 15 s (3×3×3 k-mesh) to 47 s (3×3×3 k-mesh, spin-polarised) on 16 vCPUs, summing to 99 s.", "B3LYP single point, 2 runs (20 atoms, 3×3×3 k-mesh): 20 s and 74 s (spin-polarised) on 16 vCPUs.", "PBEsol+U single point (20 atoms, 2×2×2 k-mesh, spin-polarised): 4 s on 4 vCPUs (AMD EPYC 9R45).", "B3LYP relaxation (20 atoms, 3×3×3 k-mesh, 5 steps): 38 s on 16 vCPUs (AMD EPYC).", "r²SCAN single point with band energies (20 atoms, 5×5×5 k-mesh, bands at 32 k-points): 7 s on 16 vCPUs (Intel Xeon).", "r²SCAN single point with band energies (20 atoms, 5×5×5 k-mesh, bands at 12 k-points): 12 s on 4 vCPUs (AMD EPYC).", "Together these used 69 vCPU-minutes."]}}